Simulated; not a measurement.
{"material": "amorphous Al₀.₇Ga₀.₃O₁.₅ on monolayer WSe₂", "family": "amorphous insulators on monolayer channels", "design": {"channel": "WSe2", "host": "Al", "guest": "Ga", "share": 0.3, "nitrogen": 0}, "what": "one cell of amorphous Al₀.₇Ga₀.₃O₁.₅", "formula": "Al35Ga15O75", "method": "Quenched from the melt with the learned potential PET-MAD, which also gave the vibrations, and relaxed with its cell in r²SCAN (our DFT code). The gap with vibrations is from one snapshot, so its difference from the gap at rest is noisy. A gap is at Γ. It passes over one filled level for every 20 anions, and up to as many empty ones that are spread over fewer than ten atoms. Our DFT code is version 0.2.0, and VASP is version 6.6.1, in our patched build r10. PET-MAD gives forces in two ways, as the gradient of its energy and by a quicker direct prediction, which needn't agree with it. This cell was quenched with the gradient, and the glasses in the method's own check against measurements with the direct forces. The optical permittivity is from r²SCAN in VASP.", "check_against_measurements": {"summary": "This method failed its check, against 20 barriers for holes by photoemission on MoS₂ and WS₂ of one or more layers. A change of insulator was 1.31 eV off (root mean square), where 0.5 was allowed and predicting no change gives 1.28. The values were 1.0 eV off, and the worst, one each of TiO₂ and ZnO, 2.5 eV. Three changes of channel on silica were 0.95 eV off, against 0.57. Six conduction edges by internal photoemission were from 0.4 eV too low to 1.4 eV too high. These figures are from before hydrogen was tethered to the anions in the melt. The channel's gap, which the barrier for electrons subtracts, is unchecked, as are the density, the permittivity and the bonds.", "properties": {}}, "caveats": ["By our own rule, a cell is partly crystallised if its cations' strongest Bragg peak is over half a perfect crystal's. Glassy ones have 0.15 to 0.4 of it, and some lie between.", "The hybrid's gaps of these glasses can miss those of real films by about 2 eV either way. Silica's is 9.9 eV against a measured 8.9 (Afanas'ev and Stesmans, 2000)."], "quench_ps": 13.8, "partly_crystallised": false, "density_g_cm3": 3.485, "optical_permittivity_zz": 2.815, "gap_ev": {"r2scan": 3.197, "hse06": 4.328, "dielectric_dependent_pbe0": 6.136, "dielectric_dependent_pbe0_with_vibrations": 5.723}, "cations": {"Al": {"anions_around": 4.371, "median_bond_angstrom": 1.799}, "Ga": {"anions_around": 4.333, "median_bond_angstrom": 1.871}}, "largest_force_left_ev_angstrom": 0.035, "structure_from_learned_potential": {"lattice_angstrom": [[11.516, 0.0, 0.0], [0.0, 11.516, 0.0], [0.0, 0.0, 11.516]], "sites_fractional": [["Al", 0.5098, 0.9048, 0.9598], ["O", 0.7071, 0.2116, 0.5859], ["O", 0.2223, 0.7161, 0.5506], ["O", 0.3903, 0.0059, 0.9261], ["Al", 0.3925, 0.6062, 0.31], ["O", 0.0581, 0.5238, 0.6019], ["O", 0.6446, 0.6132, 0.7472], ["Al", 0.5601, 0.0192, 0.7419], ["O", 0.8294, 0.4491, 0.6056], ["Ga", 0.7514, 0.9166, 0.5734], ["Al", 0.6304, 0.4855, 0.8277], ["O", 0.2127, 0.9586, 0.6327], ["O", 0.6271, 0.3546, 0.7499], ["Al", 0.8354, 0.9533, 0.3195], ["O", 0.0317, 0.8032, 0.6656], ["Ga", 0.9828, 0.1978, 0.0853], ["O", 0.3821, 0.903, 0.458], ["O", 0.7233, 0.9731, 0.2176], ["O", 0.6257, 0.177, 0.1973], ["O", 0.8527, 0.6234, 0.0551], ["O", 0.0041, 0.7732, 0.9162], ["Al", 0.2853, 0.78, 0.0933], ["O", 0.3941, 0.5701, 0.4665], ["Ga", 0.0666, 0.6739, 0.5672], ["O", 0.9261, 0.9439, 0.7986], ["Al", 0.7255, 0.9214, 0.0755], ["O", 0.6129, 0.017, 0.0193], ["O", 0.1361, 0.9532, 0.8723], ["Ga", 0.906, 0.7868, 0.7651], ["O", 0.1357, 0.4402, 0.1235], ["Al", 0.2435, 0.9965, 0.9703], ["Al", 0.8857, 0.5727, 0.9205], ["O", 0.49, 0.4599, 0.3125], ["Al", 0.369, 0.2082, 0.6345], ["Al", 0.4939, 0.9904, 0.5135], ["O", 0.8554, 0.0395, 0.5696], ["Ga", 0.1301, 0.6761, 0.9021], ["Al", 0.8165, 0.7069, 0.3858], ["O", 0.4959, 0.4884, 0.9032], ["O", 0.6267, 0.4374, 0.1136], ["Al", 0.0053, 0.217, 0.8356], ["Al", 0.0943, 0.1797, 0.5754], ["Al", 0.279, 0.418, 0.192], ["O", 0.5555, 0.8787, 0.8176], ["O", 0.768, 0.4675, 0.9099], ["Al", 0.2453, 0.8669, 0.5225], ["O", 0.9758, 0.0926, 0.9643], ["Al", 0.5909, 0.0366, 0.2656], ["O", 0.8547, 0.2885, 0.1439], ["Al", 0.8306, 0.1935, 0.4964], ["O", 0.4595, 0.3088, 0.555], ["O", 0.8813, 0.6292, 0.7784], ["O", 0.2624, 0.667, 0.8188], ["O", 0.1761, 0.876, 0.381], ["Ga", 0.3452, 0.5341, 0.8486], ["O", 0.4708, 0.2551, 0.019], ["Al", 0.3935, 0.1694, 0.9076], ["O", 0.5348, 0.1441, 0.8364], ["Al", 0.6112, 0.3216, 0.6007], ["O", 0.0265, 0.2999, 0.9675], ["O", 0.0672, 0.3387, 0.7477], ["O", 0.0365, 0.5403, 0.9219], ["Al", 0.5164, 0.7852, 0.157], ["O", 0.7586, 0.7983, 0.6861], ["Al", 0.9895, 0.9366, 0.9435], ["O", 0.2554, 0.1466, 0.0122], ["Al", 0.1093, 0.0441, 0.3195], ["Al", 0.0952, 0.951, 0.7228], ["O", 0.568, 0.0611, 0.4081], ["O", 0.8593, 0.2219, 0.7884], ["O", 0.3355, 0.7551, 0.241], ["O", 0.0435, 0.7153, 0.191], ["O", 0.5311, 0.6581, 0.2395], ["O", 0.4884, 0.9257, 0.2258], ["O", 0.2506, 0.5443, 0.2813], ["O", 0.8386, 0.7782, 0.2516], ["O", 0.6166, 0.4487, 0.5157], ["O", 0.2256, 0.2595, 0.6018], ["O", 0.8732, 0.8875, 0.0448], ["O", 0.2061, 0.9046, 0.0829], ["O", 0.0843, 0.153, 0.1968], ["Ga", 0.7598, 0.3748, 0.0417], ["Al", 0.9029, 0.7466, 0.1185], ["O", 0.9769, 0.7058, 0.4312], ["Ga", 0.6915, 0.2136, 0.8086], ["Ga", 0.0448, 0.8036, 0.3261], ["Ga", 0.8637, 0.0739, 0.7236], ["O", 0.1028, 0.0998, 0.4537], ["O", 0.5925, 0.9148, 0.6065], ["O", 0.8276, 0.1118, 0.3579], ["Ga", 0.7795, 0.5973, 0.6591], ["Ga", 0.3426, 0.6257, 0.6121], ["O", 0.7099, 0.0537, 0.7645], ["O", 0.3017, 0.2799, 0.2292], ["O", 0.785, 0.3269, 0.3964], ["O", 0.2604, 0.0448, 0.2635], ["O", 0.9868, 0.9496, 0.2897], ["O", 0.7807, 0.859, 0.4313], ["O", 0.6304, 0.807, 0.0572], ["O", 0.4217, 0.7977, 0.0323], ["O", 0.3787, 0.4827, 0.1016], ["Al", 0.6132, 0.5266, 0.243], ["Al", 0.5969, 0.1674, 0.0427], ["O", 0.744, 0.5521, 0.3168], ["O", 0.7038, 0.2444, 0.9694], ["Ga", 0.3379, 0.9111, 0.3014], ["O", 0.3322, 0.2403, 0.7834], ["Al", 0.2397, 0.163, 0.1661], ["O", 0.4508, 0.078, 0.6327], ["Al", 0.1146, 0.4216, 0.9727], ["Al", 0.5882, 0.7684, 0.7109], ["Al", 0.9756, 0.4004, 0.6291], ["Al", 0.2273, 0.3563, 0.7367], ["O", 0.2403, 0.4165, 0.8893], ["O", 0.9643, 0.2653, 0.5507], ["O", 0.2108, 0.6593, 0.0438], ["O", 0.7665, 0.6301, 0.5073], ["O", 0.3242, 0.4808, 0.6922], ["Al", 0.4733, 0.4385, 0.463], ["O", 0.0487, 0.109, 0.7153], ["Ga", 0.141, 0.5935, 0.1724], ["O", 0.4572, 0.718, 0.66], ["Al", 0.4878, 0.4083, 0.0391], ["Al", 0.7571, 0.473, 0.4553], ["Ga", 0.7648, 0.2315, 0.2701]]}, "structure_after_r2scan": {"lattice_angstrom": [[11.452, -0.009, -0.182], [-0.009, 11.174, 0.118], [-0.182, 0.118, 11.883]], "sites_fractional": [["Al", 0.5081, 0.9036, 0.9555], ["O", 0.7042, 0.2097, 0.5728], ["O", 0.2168, 0.7191, 0.5526], ["O", 0.3861, 0.0046, 0.9215], ["Al", 0.391, 0.6086, 0.3099], ["O", 0.0549, 0.5229, 0.6074], ["O", 0.6405, 0.6123, 0.7399], ["Al", 0.5569, 0.0209, 0.7404], ["O", 0.8253, 0.4435, 0.611], ["Ga", 0.7477, 0.9122, 0.5638], ["Al", 0.6311, 0.4856, 0.826], ["O", 0.212, 0.9678, 0.626], ["O", 0.6307, 0.3531, 0.7489], ["Al", 0.8361, 0.9503, 0.3166], ["O", 0.0294, 0.8085, 0.6697], ["Ga", 0.9851, 0.1984, 0.082], ["O", 0.3822, 0.9058, 0.4602], ["O", 0.7242, 0.9743, 0.214], ["O", 0.6295, 0.1824, 0.1999], ["O", 0.8645, 0.6074, 0.0607], ["O", 0.9975, 0.7668, 0.9165], ["Al", 0.2828, 0.7852, 0.0995], ["O", 0.3936, 0.573, 0.4628], ["Ga", 0.0608, 0.6772, 0.5713], ["O", 0.9056, 0.9429, 0.8104], ["Al", 0.7274, 0.9205, 0.0769], ["O", 0.6133, 0.0185, 0.0179], ["O", 0.1343, 0.9454, 0.8661], ["Ga", 0.9029, 0.7887, 0.7634], ["O", 0.1461, 0.4306, 0.1173], ["Al", 0.2392, 0.9977, 0.9637], ["Al", 0.8922, 0.5785, 0.9213], ["O", 0.4877, 0.4572, 0.3145], ["Al", 0.3645, 0.2117, 0.6376], ["Al", 0.4949, 0.9964, 0.5144], ["O", 0.8545, 0.0353, 0.5702], ["Ga", 0.1331, 0.6803, 0.9082], ["Al", 0.8124, 0.7032, 0.3849], ["O", 0.4986, 0.4911, 0.9], ["O", 0.6293, 0.4423, 0.1168], ["Al", 0.0039, 0.2128, 0.8398], ["Al", 0.0932, 0.1726, 0.5728], ["Al", 0.2928, 0.4131, 0.1863], ["O", 0.5535, 0.8757, 0.8173], ["O", 0.766, 0.4749, 0.9115], ["Al", 0.2442, 0.873, 0.5207], ["O", 0.9836, 0.0894, 0.9646], ["Al", 0.5964, 0.0395, 0.2707], ["O", 0.86, 0.2913, 0.1451], ["Al", 0.8288, 0.1914, 0.4939], ["O", 0.4565, 0.313, 0.5602], ["O", 0.8792, 0.6267, 0.7789], ["O", 0.2652, 0.6798, 0.8315], ["O", 0.1738, 0.88, 0.384], ["Ga", 0.3457, 0.5404, 0.8441], ["O", 0.4752, 0.2568, 0.014], ["Al", 0.3963, 0.1706, 0.9048], ["O", 0.5325, 0.1447, 0.8337], ["Al", 0.6133, 0.3211, 0.6039], ["O", 0.0223, 0.3021, 0.9652], ["O", 0.0658, 0.3352, 0.7525], ["O", 0.0417, 0.5398, 0.9206], ["Al", 0.523, 0.7892, 0.1567], ["O", 0.7576, 0.7932, 0.677], ["Al", 0.9854, 0.9302, 0.9427], ["O", 0.2548, 0.1493, 0.0076], ["Al", 0.1128, 0.0442, 0.319], ["Al", 0.1028, 0.9492, 0.7197], ["O", 0.5695, 0.0599, 0.4079], ["O", 0.8576, 0.221, 0.7911], ["O", 0.3269, 0.7563, 0.2457], ["O", 0.0426, 0.7063, 0.2006], ["O", 0.5287, 0.6613, 0.2427], ["O", 0.4931, 0.9264, 0.23], ["O", 0.2557, 0.5343, 0.2764], ["O", 0.8374, 0.7744, 0.2532], ["O", 0.6172, 0.4483, 0.5135], ["O", 0.2196, 0.2617, 0.6047], ["O", 0.8746, 0.8816, 0.0503], ["O", 0.1987, 0.9097, 0.0766], ["O", 0.0883, 0.153, 0.1927], ["Ga", 0.7651, 0.3882, 0.046], ["Al", 0.9015, 0.7375, 0.1277], ["O", 0.974, 0.7077, 0.435], ["Ga", 0.6914, 0.2117, 0.8217], ["Ga", 0.0459, 0.7991, 0.3287], ["Ga", 0.859, 0.0738, 0.7192], ["O", 0.1038, 0.1086, 0.4457], ["O", 0.5911, 0.9141, 0.6071], ["O", 0.8261, 0.1094, 0.3594], ["Ga", 0.7771, 0.5977, 0.6583], ["Ga", 0.3421, 0.6239, 0.6028], ["O", 0.7049, 0.0589, 0.758], ["O", 0.3192, 0.2694, 0.2169], ["O", 0.7928, 0.3303, 0.3952], ["O", 0.2617, 0.0407, 0.2615], ["O", 0.9863, 0.9497, 0.2882], ["O", 0.7724, 0.8583, 0.4245], ["O", 0.6334, 0.8011, 0.0581], ["O", 0.42, 0.8038, 0.0412], ["O", 0.3862, 0.4882, 0.0988], ["Al", 0.6098, 0.5252, 0.2458], ["Al", 0.6019, 0.1713, 0.0506], ["O", 0.7399, 0.5557, 0.3228], ["O", 0.7076, 0.2492, 0.976], ["Ga", 0.3457, 0.9107, 0.3062], ["O", 0.3293, 0.2385, 0.7818], ["Al", 0.242, 0.1565, 0.1581], ["O", 0.4489, 0.0796, 0.6307], ["Al", 0.1223, 0.4183, 0.9704], ["Al", 0.585, 0.7695, 0.7073], ["Al", 0.9722, 0.3957, 0.6349], ["Al", 0.2228, 0.357, 0.7383], ["O", 0.2443, 0.4163, 0.8869], ["O", 0.9623, 0.2616, 0.5544], ["O", 0.2064, 0.6625, 0.0511], ["O", 0.7714, 0.6291, 0.5087], ["O", 0.3174, 0.4864, 0.6942], ["Al", 0.4735, 0.4372, 0.4609], ["O", 0.0437, 0.1026, 0.7127], ["Ga", 0.1409, 0.5848, 0.1718], ["O", 0.4501, 0.7215, 0.6588], ["Al", 0.4918, 0.4143, 0.035], ["Al", 0.7583, 0.4719, 0.4596], ["Ga", 0.7742, 0.2376, 0.2701]]}, "run_times": ["r²SCAN and HSE06 on the channel in our DFT code, 2 runs (3 to 12 atoms): 24 to 45 s each on 16 vCPUs (AMD EPYC, Intel Xeon).", "melt and quench of the film with PET-MAD, 16 runs (162 atoms): 1,930 to 3,237 s each on 4 vCPUs (AMD EPYC).", "relaxation of the sheet on the film with PET-MAD and D3, 16 runs (198 atoms): 364 to 980 s each on 4 vCPUs (AMD EPYC).", "r²SCAN+rVV10 relaxation of the stack in our DFT code, 16 runs (198 atoms): 70 to 210 s each on 16 vCPUs (AMD EPYC, Intel Xeon).", "melt, quench and vibrations of the glass with PET-MAD, on its energy's gradient, 6 runs (125 atoms): 5,572 to 5,765 s each on 4 vCPUs (AMD EPYC).", "r²SCAN relaxation of the glass in our DFT code, 6 runs (125 atoms): 160 to 303 s each on 16 vCPUs (AMD EPYC, Intel Xeon).", "levels of the glass in our DFT code, once with HSE06 and twice with dielectric-dependent PBE0, 6 runs (125 atoms): 225 to 389 s each on 16 vCPUs (AMD EPYC, Intel Xeon)."]}